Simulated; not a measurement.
{"material": "amorphous Ge₄₄Ag₂₁Te₃₅", "family": "infrared chalcogenide glasses", "design": {"base": "Ge", "second": "Te", "second_percent": 35, "third": "Ag", "third_percent": 21, "fourth": null, "fourth_percent": 0}, "nominal_atomic_percent": {"Ag": 21.0, "Ge": 44.0, "Te": 35.0}, "method": "One cell of this glass, which learned potentials quenched from the melt and DFT then relaxed. One cell's values scatter about the glass's. The melts were cooled under a load, which was chosen to bring six trial glasses near their measured densities. So fast a quench leaves more disorder than a real glass has, and the composition may really crystallise or unmix. VASP then calculated the cells in r²SCAN+rVV10 at one k-point, without spin. A cell counts as relaxed if no force is over 0.15 eV/Å. A learned potential proposes how the ions follow a strain or a field, and directions in which it slides are pinned. That can leave one cell's modulus a fifth too high. The moduli are Voigt's averages, an upper bound. Neighbours are counted within 0.4 Å of the sum of their covalent radii but not across four-membered rings, and their means are over the atoms. The mean bond length averages each kind of bond's median. The formation energy is from the elements' crystals and molecules, whose runs had their own cutoff and k-meshes, with no correction. The electrons' responses are plain r²SCAN's. The spectrum is of independent electrons on a finer mesh, with the empty bands raised by HSE06's shift. Tauc's line is fitted where α is 100,000 to 400,000 per cm. The index is at 1550 nm, from that spectrum alone. The index leaves out the defects' absorption, below the Tauc gap or under 0.25 eV in r²SCAN. A nearly gapless cell's index can be a fifth from the others'.", "check_against_measurements": {"summary": "Against measurements on chalcogenide films and glasses, this method's mean error, and its root-mean-square error in a change, were: density 3% low and 4% (32 cases, and 1 with no value); Young's modulus 14% low and 20% (32 cases); index 7% high and 11% (18 cases); dielectric constant κ 4% high and 24% (8 cases, and 2 with no value); Tauc gap 22% low and 29% (27 cases). Over amorphous materials of all sorts, they were 1% high and 2% for 50 bond lengths, and 1% high and 13% for 53 coordination numbers. Between like materials the Tauc gap did no better than predicting no change. There were too few cases to judge dielectric constant κ. No formation energy or thermal conductivity was compared.", "properties": {"density": {"bar": "met", "least_change_taken_as_resolved": "10%"}, "Young's modulus": {"bar": "missed, with an error in a change of 20%, against a bar of 13% and 44% for predicting no change", "least_change_taken_as_resolved": "22%"}, "refractive index": {"bar": "missed, with an error in a change of 11%, against a bar of 3.5% and 22% for predicting no change", "least_change_taken_as_resolved": "13%"}, "mean bond length": {"bar": "missed, with an error in a change of 2.7% among films, against a bar of 2% and 22% for predicting no change", "least_change_taken_as_resolved": "4%"}, "mean coordination number": {"bar": "missed, with an error in a change of 13% (15% among films), against a bar of 10% and 69% for predicting no change", "least_change_taken_as_resolved": "17%"}}, "failed": {"Tauc gap, between like materials": "an error in a change of 29%, against a bar of 9% and 24% for predicting no change"}}, "atoms_in_the_cell": {"Ag": 22, "Ge": 45, "Te": 36}, "density_g_per_cm3": 6.31, "youngs_modulus_gpa": 44.378, "mean_coordination": 4.233, "mean_bond_length_angstrom": 2.714, "formation_energy_ev_per_atom": 0.081, "refractive_index": 5.011, "bulk_modulus_gpa": 35.274, "shear_modulus_gpa": 17.197, "hse06_gap_between_levels_at_gamma_ev": 0.422, "failures": ["It gave no response to a field. Its gap in r²SCAN is under 0.25 eV, which is too narrow for a finite field."], "structure_from_the_learned_potential": {"cubic_cell_side_angstrom": 13.803, "positions_angstrom": {"Ag": [[13.291, 10.768, 3.414], [12.785, 7.374, 0.224], [11.804, 0.659, 2.264], [6.809, 5.74, 3.562], [8.132, 5.693, 1.033], [3.56, 11.786, 7.789], [1.427, 1.621, 10.313], [9.889, 7.728, 7.796], [2.789, 5.599, 0.698], [9.844, 0.298, 6.78], [2.406, 11.661, 3.212], [3.174, 0.362, 1.999], [5.275, 7.596, 5.105], [1.136, 11.146, 11.679], [0.698, 6.398, 7.779], [5.515, 4.387, 1.434], [4.845, 7.706, 2.229], [11.495, 7.982, 11.486], [4.151, 3.637, 12.727], [6.567, 0.572, 12.536], [6.836, 5.734, 9.969], [11.754, 12.564, 5.098]], "Ge": [[0.47, 2.165, 12.782], [10.993, 3.554, 5.766], [2.978, 4.979, 7.615], [8.327, 3.148, 1.48], [11.34, 4.637, 11.109], [12.087, 10.665, 8.41], [3.631, 11.437, 12.39], [4.008, 1.408, 4.326], [3.891, 11.851, 0.999], [5.445, 9.474, 12.279], [9.156, 12.92, 9.787], [2.699, 7.287, 11.763], [12.277, 0.052, 11.346], [12.745, 12.915, 9.057], [13.153, 4.52, 6.686], [7.417, 13.475, 2.621], [10.893, 2.165, 11.4], [3.154, 3.584, 5.437], [10.214, 8.939, 2.484], [9.339, 1.621, 9.563], [7.895, 8.101, 1.863], [1.673, 10.195, 6.996], [5.779, 13.418, 4.569], [8.802, 1.664, 3.485], [9.236, 3.252, 7.596], [10.016, 2.092, 13.728], [4.544, 7.423, 13.474], [9.607, 10.883, 8.464], [1.273, 8.937, 3.353], [3.061, 9.47, 1.604], [7.488, 10.815, 7.208], [10.965, 1.333, 4.625], [6.731, 3.375, 7.207], [13.09, 10.48, 6.13], [6.25, 11.435, 1.668], [6.174, 9.595, 3.307], [13.114, 9.619, 10.456], [4.903, 13.372, 9.361], [7.791, 9.793, 5.066], [13.088, 6.249, 10.192], [5.456, 1.995, 8.903], [11.602, 7.268, 3.792], [0.473, 0.88, 5.632], [6.485, 8.28, 10.298], [12.363, 0.717, 7.278]], "Te": [[10.446, 4.909, 3.587], [5.541, 5.766, 7.459], [7.218, 2.654, 10.761], [9.54, 5.316, 9.196], [9.683, 11.124, 3.896], [3.836, 0.301, 11.732], [3.448, 3.486, 9.826], [10.411, 6.076, 13.148], [0.127, 6.613, 2.681], [6.625, 2.952, 4.633], [0.411, 13.499, 3.283], [5.439, 9.527, 8.19], [9.09, 8.99, 10.212], [1.483, 8.629, 9.185], [3.804, 5.359, 3.422], [11.948, 10.057, 0.962], [4.401, 11.238, 5.002], [2.87, 0.746, 6.697], [0.818, 5.398, 12.205], [7.168, 13.406, 6.853], [7.674, 10.016, 13.701], [9.734, 13.383, 0.772], [2.456, 8.073, 5.567], [13.139, 2.815, 8.701], [12.218, 7.944, 6.292], [6.108, 1.546, 1.181], [1.452, 12.742, 9.476], [0.054, 13.297, 13.345], [1.379, 9.02, 13.338], [8.324, 7.323, 5.437], [2.318, 2.733, 0.78], [6.862, 12.286, 10.819], [0.608, 3.343, 4.603], [10.509, 12.03, 11.881], [12.375, 2.998, 0.819], [6.198, 5.517, 12.68]]}}, "structure_relaxed_by_dft": {"cubic_cell_side_angstrom": 13.914, "positions_angstrom": {"Ag": [[13.425, 10.929, 3.345], [12.727, 7.736, 0.372], [11.724, 0.619, 2.254], [8.066, 5.243, 3.494], [8.243, 5.844, 0.735], [3.332, 11.972, 7.728], [1.628, 1.653, 10.456], [10.042, 7.918, 7.931], [2.699, 5.81, 0.74], [9.93, 13.896, 6.791], [2.352, 11.829, 3.306], [3.054, 0.325, 1.981], [5.813, 6.731, 4.665], [1.19, 11.111, 11.797], [0.902, 6.39, 7.915], [5.81, 4.774, 1.745], [4.63, 7.637, 2.128], [11.726, 8.036, 11.52], [4.251, 3.672, 13.323], [6.84, 0.539, 12.687], [6.907, 5.724, 10.046], [11.834, 12.699, 4.937]], "Ge": [[0.575, 2.042, 12.906], [11.134, 3.363, 5.923], [3.05, 4.891, 7.71], [8.345, 3.227, 1.398], [11.518, 4.712, 11.16], [12.254, 10.893, 8.431], [3.68, 11.478, 12.608], [3.732, 1.244, 4.395], [3.876, 11.903, 1.105], [5.535, 9.625, 12.32], [9.245, 13.113, 9.659], [2.647, 7.359, 11.783], [12.395, 0.121, 11.386], [12.943, 13.153, 9.087], [13.194, 4.621, 6.819], [7.162, 13.638, 2.67], [10.996, 2.265, 11.43], [3.143, 3.455, 5.542], [10.184, 9.088, 2.593], [9.43, 1.749, 9.602], [7.945, 8.172, 1.818], [1.549, 10.234, 6.955], [5.657, 13.602, 4.724], [8.745, 1.625, 3.348], [9.287, 3.369, 7.696], [10.125, 2.214, 13.755], [4.52, 7.576, 13.443], [9.715, 10.906, 8.477], [1.247, 9.061, 3.372], [3.016, 9.559, 1.649], [7.488, 10.832, 7.264], [10.773, 1.185, 4.63], [6.786, 3.406, 7.255], [13.122, 10.687, 6.096], [6.238, 11.443, 1.815], [6.132, 9.396, 3.267], [13.263, 9.711, 10.454], [4.99, 13.482, 9.363], [7.693, 9.748, 5.096], [13.34, 6.264, 10.276], [5.59, 2.031, 9.054], [11.621, 7.395, 3.889], [0.221, 0.873, 5.726], [6.569, 8.327, 10.367], [12.311, 0.994, 7.503]], "Te": [[10.845, 4.842, 3.698], [5.58, 5.801, 7.49], [7.339, 2.704, 10.929], [9.659, 5.443, 9.265], [9.608, 11.217, 4.075], [4.034, 0.111, 11.928], [3.625, 3.531, 9.98], [10.655, 6.155, 13.266], [0.052, 6.764, 2.726], [6.679, 2.993, 4.618], [0.323, 13.676, 3.27], [5.412, 9.684, 8.382], [9.196, 9.12, 10.332], [1.555, 8.77, 9.24], [3.727, 5.337, 3.455], [11.85, 10.322, 1.067], [4.329, 11.333, 5.155], [2.643, 0.788, 6.805], [1.017, 5.284, 12.198], [7.2, 13.482, 6.927], [7.698, 10.234, 13.846], [9.68, 13.559, 0.474], [2.514, 8.227, 5.529], [13.524, 2.963, 8.895], [12.316, 8.136, 6.347], [6.079, 1.733, 1.094], [1.542, 12.822, 9.699], [0.05, 13.316, 13.39], [1.303, 9.015, 13.475], [8.48, 7.312, 5.496], [2.228, 2.742, 0.933], [7.003, 12.472, 10.821], [0.524, 3.385, 4.748], [10.554, 12.27, 11.914], [12.556, 2.922, 0.756], [6.113, 5.574, 12.779]]}}, "run_times": ["melt and quench on the learned potential PET-MAD-S 1.6 (with VASP's single points, to correct its pressure), 6 runs (97 to 103 atoms): 5,592 to 7,290 s each on 4 vCPUs (AMD EPYC).", "r²SCAN+rVV10 relaxation in VASP, 6 runs (97 to 103 atoms): 644 to 1,365 s each on 16 vCPUs (AMD EPYC, Intel Xeon).", "a step, with no result, 4 runs: 88 to 173 s each on 16 vCPUs (AMD EPYC).", "r²SCAN+rVV10 elastic constants in VASP, 6 runs (97 to 103 atoms): 708 to 1,649 s each on 16 vCPUs (AMD EPYC, Intel Xeon).", "HSE06 levels in VASP, 4 runs (97 to 103 atoms): 208 to 447 s each on 16 vCPUs (AMD EPYC).", "r²SCAN optical spectrum in VASP, 4 runs (97 to 103 atoms): 455 to 873 s each on 16 vCPUs (AMD EPYC, Intel Xeon)."]}